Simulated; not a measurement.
{"formula": "Pb2MgWO6", "space_group": "Pnma", "property": "lattice thermal conductivity", "of": {"temperature_K": 600}, "method": {"name": "the phonons' Boltzmann equation with three-phonon, four-phonon and isotope scattering, and wave-like tunnelling between branches, on forces from r²SCAN", "program": "The DFT code, phono3py 4.13 and FourPhonon 1.3, with our own scripts for the force constants", "known_error": "In our tests near 300 K, some in PBEsol, crystals that were too anharmonic for this method or had imaginary modes came out at 0.3 to 4 times the measured value."}, "notes": ["Wavevectors q are in the reciprocal axes of the conventional cell.", "The vibrations are calculated without spin–orbit coupling, which can shift them with such heavy atoms.", "The remaining notes are on the crystal's structure and ground state.", "The gap in r²SCAN is typically 20 to 30% too narrow, by our tests."], "caution": "Some of these results are doubtful; see the notes after them.", "values": {"conductivity_W_per_m_K": null}, "structure": {"cell": {"a": 11.493, "b": 7.916, "c": 5.738}, "sites": [["Pb", "8d", 0.1473, 0.0067, 0.2093], ["Mg", "4c", 0.3789, 0.25, 0.2462], ["W", "4c", 0.1135, 0.25, 0.7434], ["O", "4c", 0.0026, 0.25, 0.9845], ["O", "4c", 0.01, 0.25, 0.5055], ["O", "4c", 0.2358, 0.25, 0.0275], ["O", "4c", 0.2501, 0.25, 0.5406], ["O", "8d", 0.1341, 0.0102, 0.7732]], "relaxed_in": "r²SCAN", "starting_structure": "a measured one from the Crystallography Open Database"}, "ground_state": {"method": "r²SCAN", "program": "dft", "energy_above_hull_meV_per_atom": 0, "magnetic_order": "none"}, "notes_on_the_results": {"notes": ["The conductivity isn't settled, since at 600 K the calculated widths of its phonons are on average 14.0% of their frequencies, and we trust this perturbation theory only up to 8%. The fitted force constants give no imaginary phonon.", "The solution itself came to 0.96 W/(m K), as a mean over directions. That and the figures below may be far off, and count as no values. In our tests, crystals that were too anharmonic mostly came out at 0.4 to 0.9 times their measured conductivities, but CuI at 4 times. The force constants were fitted to the forces in 36 randomly displaced supercells, with Born charges found by perturbation theory with r²SCAN.", "By direction, the solution came to 0.80 W/(m K) along a, 1.17 along b and 0.90 along c.", "The heat capacity is 2.98 MJ/(m³ K). In displacements as large as classical thermal motion's, the cubic forces are 21% of the harmonic ones. The strongest bonds set that figure, which says little of a loosely held atom. Over all the modes, most of which carry little heat, the phonons' widths are on average 14.0% of their frequencies. Four-phonon collisions make 23% of the scattering of those that carry the heat.", "Half of the heat is carried by phonons below 58 cm⁻¹, and nine tenths below 428, in a spectrum that reaches 859 and whose widest gap runs from 777 to 841. Half is carried by free paths of over 0.70 nm, in modes that hold 2.5% of the heat capacity. Half is carried by phonons that are faster than 1.9 km/s, and half by those that live longer than 0.81 ps. These medians follow whichever modes still carry the heat, so more scattering can raise them.", "By frequency, in steps of 100 cm⁻¹ from zero, the shares of the heat are 57, 18, 8, 7, 3, 2 and 3%, with 2% above 700. By branch, counted from the lowest at each wavevector, the first 6 carry 13, 20, 9, 2, 0 and 0%, and the other 114 together 55%.", "These are the 8 modes with the largest shares of the heat on this mesh of 105 wavevectors, each with its number of equivalent wavevectors, its frequency, speed and lifetime, and their joint share: branch 3 at q = (0, 1/5, 0), ×2, 38 cm⁻¹, 3.9 km/s, 4.7 ps, 6.4%; branch 2 at q = (0, 1/5, 0), ×2, 23 cm⁻¹, 2.5 km/s, 9.0 ps, 5.0%; branch 2 at q = (1/3, 0, 1/7), ×4, 31 cm⁻¹, 2.1 km/s, 6.3 ps, 4.6%; branch 1 at q = (0, 1/5, 0), ×2, 21 cm⁻¹, 2.3 km/s, 8.6 ps, 4.1%; branch 2 at q = (0, 1/5, 1/7), ×4, 28 cm⁻¹, 2.1 km/s, 5.8 ps, 4.1%; branch 1 at q = (1/3, 0, 0), ×2, 22 cm⁻¹, 2.1 km/s, 5.0 ps, 2.5%; branch 1 at q = (0, 0, 1/7), ×2, 18 cm⁻¹, 2.1 km/s, 6.3 ps, 2.4%; branch 2 at q = (1/3, 1/5, 0), ×4, 29 cm⁻¹, 1.7 km/s, 3.5 ps, 1.7%. The modes nearest Γ also stand for the longer waves that the mesh misses, so their shares, and those of the lowest frequencies, depend on the mesh. The four-phonon rates are sampled at random, so the lifetime and share of a mode that is scattered mostly that way can be far off.", "It would be 14% higher without four-phonon scattering, the same with one isotope of each element, and the same by relaxation times, which treat every collision as resisting the flow. Tunnelling between modes gives 69% of it, or 0.66 W/(m K), which is left out of the shares of the heat above. Our own correction for the longest sound waves, which phono3py's mesh samples poorly, gives 5% of the conductivity. In grains of 100 nm, whose walls scatter every phonon, it is 0.94 W/(m K), or 98% as much. That includes 0.66 W/(m K) of tunnelling, which was calculated again with the walls' scattering added to the modes' widths. Of the heat in those grains, tunnelling aside, half is carried below 75 cm⁻¹ and nine tenths below 436, and the lowest three branches carry 39%. With tunnelling, the conductivity within such a grain is 0.79 W/(m K) along a, 1.13 along b and 0.89 along c. Tunnelling isn't calculated again for the mean values without four-phonon scattering and with one isotope of each element, but is held at 0.66 W/(m K).", "By the fitted force constants, the lowest optical mode at Γ is 38 cm⁻¹, with 89% of its kinetic energy on Pb; and the lowest mode of the waves that double the cell, at q = (1/2, 0, 0), is 30 cm⁻¹, moving the atoms mostly along b, with 84% of its kinetic energy on Pb and 11% on W. Under 40 cm⁻¹ the fit can be off by tens of cm⁻¹, and can hide a weak instability. A mode can be low because its atoms are heavy, so these shares needn't show which atom is held most loosely.", "At 600 K its phonons are strongly damped. Heat then also shifts their frequencies, which is left out, and can change the value by a third or more.", "A separate calculation of its harmonic spectrum, by frozen waves, found no imaginary mode at its own wavevectors."]}, "run_times": {"this_property": ["Drawing of randomly displaced supercells: 3 s on 4 vCPUs (AMD EPYC).", "r²SCAN single point, 40 runs: from 10 s (120 atoms, 2 k-points) to 2.5 min (200 atoms, 6 k-points) on 16 vCPUs, summing to 29 min.", "r²SCAN DFPT permittivity and Born charges with their ground state (40 atoms, 36 k-points, further k-points of its own for the field's response): 72 s on 16 vCPUs (Intel Xeon).", "phono3py and FourPhonon, phonon Boltzmann transport with three-phonon scattering and randomly sampled four-phonon processes, after a fit of force constants to given forces (40 atoms, 105 three-phonon q-points): 6.7 min on 16 vCPUs (AMD EPYC).", "Together these used 9.8 vCPU-hours."]}}